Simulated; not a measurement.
{"formula": "LaRh2SnP", "space_group": "P4/nmm", "property": "band gap", "method": {"name": "HSE06, without phonons or spin–orbit coupling", "program": "dft", "known_error": "In our tests HSE06 closed several narrow gaps, of up to 0.3 eV, and an optical one of 0.75 eV. A zero can also be false where the real crystal has a lower symmetry."}, "structure": {"origin_choice": 2, "cell": {"a": 4.182, "c": 10.822}, "sites": [["La", "2c", 0.25, 0.25, 0.2325], ["Rh", "2a", 0.75, 0.25, 0], ["Rh", "2c", 0.25, 0.25, 0.6661], ["Sn", "2b", 0.75, 0.25, 0.5], ["P", "2c", 0.25, 0.25, 0.8783]], "relaxed_in": "r²SCAN", "starting_structure": "a calculated one from the Open Quantum Materials Database"}, "values": {"band_gap_eV": 0.0, "band_gap_with_spin_orbit_eV": null}, "ground_state": {"method": "r²SCAN", "program": "dft", "energy_above_hull_meV_per_atom": 20, "band_gap_eV": 0.0, "band_gap_with_spin_orbit_eV": 0.0, "magnetic_order": "none"}, "notes_on_the_results": {"notes": ["HSE06 with spin–orbit coupling wasn't run, since so plain a metal would have no gap with it either."]}, "run_times": {"this_property": ["HSE06 single point with band energies (10 atoms, 147 k-points, bands at 8 k-points): 49 s on 16 vCPUs (AMD EPYC)."]}}